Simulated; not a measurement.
{"formula": "ScAl2", "space_group": "Fd-3m", "property": "relaxed structure and ground state", "method": {"name": "LAK", "program": "VASP 6.6.1", "in_general": "The crystal is relaxed with density functional theory in VASP, a plane-wave PAW code, using LAK, a meta-GGA functional, with spin. DFT starts from a learned potential's guess (PET-MAD or PET-OMat) where that lies near the starting structure, and from the starting structure too where the guess goes far. A few collinear magnetic orders are tried wherever a moment survives, and the relaxation keeps the starting symmetry unless such an order lowers it. All this is at 0 K, for perfectly ordered crystals, without zero-point energy, spin–orbit coupling, a Hubbard U or long-range dispersion forces. VASP gives the energies, forces and stresses, and our own optimiser moves the atoms and the cell, with the stress corrected for the finite cutoff."}, "values": {"volume_Å3_per_atom": 18.08, "density_g_per_cm3": 3.03, "formation_energy_eV_per_atom": -0.532, "band_gap_eV": 0.0, "magnetic_order": "none"}, "structure": {"origin_choice": 2, "cell": {"a": 7.571}, "sites": [["Sc", "8a", 0.125, 0.125, 0.125], ["Al", "16d", 0.5, 0.5, 0.5]], "relaxed_in": "LAK", "starting_structure": "a calculated one from the Materials Project", "before_relaxation": {"space_group": "Fd-3m", "origin_choice": 2, "cell": {"a": 7.555}, "sites": [["Sc", "8a", 0.125, 0.125, 0.125], ["Al", "16d", 0.5, 0.5, 0.5]]}}, "notes_on_the_results": {"notes": ["Relaxed ScAl₂: space group Fd-3m, 6 atoms in the primitive cell, 18.08 Å³ per atom, 3.03 g/cm³", "Neighbours: Sc has 12 Al at 3.14 Å and 4 Sc at 3.28 Å. Al has 6 Al at 2.68 Å and 6 Sc at 3.14 Å [icosahedron].", "Formation energy: −0.532 eV per atom, from hcp Sc (space group P6_3/mmc, ferromagnetic in LAK, unlike the real metal) and fcc Al (space group Fm-3m).", "Magnetism: no moments. No lower state came from starting with parallel spins.", "Band gap (LAK): none, so it is a metal. The density of states at the Fermi level, averaged over about 0.1 eV, is 0.53 per eV per atom."]}, "run_times": {"this_calculation": ["VASP, LAK single point, 4 runs (6 atoms): from 37 s (6×6×6 k-mesh, light settings) to 82 s (6×6×6 k-mesh, spin-polarised, light settings) on 4 vCPUs (AMD EPYC), summing to 4.2 min.", "The learned potential PET-OMat, finite-difference Hessian to precondition DFT's relaxation (6 atoms): 6 s on 4 vCPUs (Intel Xeon).", "VASP, LAK relaxation (6 atoms, 6×6×6 k-mesh, 3 steps): 2.5 min on 4 vCPUs (AMD EPYC).", "VASP, LAK single point with band energies (6 atoms, 432 k-points, bands at 45 k-points): 2.8 min on 4 vCPUs (AMD EPYC).", "Together these used 38 vCPU-minutes."]}}